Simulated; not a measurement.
{"material": "amorphous MgAl₂O₄", "defect": "interstitial F", "method": "These results are calculated by density functional theory, in the hybrid HSE06 unless a key names another functional. The film is modelled by 6 periodic cells, with no surface, which were chosen from 8 for a low energy and a wide gap. First the learned potential PET-MAD-S 1.6 quenched them from the melt at about 60 K/ps, with springs to keep hot anions from pairing. r²SCAN then aged each by keeping whichever of over 100 local disturbances lowered it, and r²SCAN+rVV10 relaxed it to zero stress. Plain r²SCAN then relaxed its atoms once more. Each site is a random hollow of a cell. The film only relaxes about the defect, and isn't melted or annealed with it, so an impurity that was there during growth may be bonded otherwise. The search can move the defect by a bond or more, and to another place at each charge. Our plane-wave PAW DFT code relaxed each charge at fixed volume and spin, first in r²SCAN (500 eV) from distorted starts and from the neighbouring charges' structures, and then in HSE06 (450 eV) from the best of those, at the k-point (¼, ¼, ¼), with Γ too for the band edges. Spin–orbit coupling and zero-point motion are left out. Charged cells have Kumagai and Oba's correction, and vertical levels that of Gake et al., both in our own code, with the film's dielectric constants from perturbation theory in r²SCAN, at Γ in one to three of its cells.", "known_error": "In our tests, mostly on vacancies, H and main-group guests in oxides and nitrides, a site's thermodynamic level in HSE06 moved by 0.05 eV in VASP at the same structures (root mean square), by 0.2 in a cell four times as large, and by 0.2 with 60% more starts, which moved a mean of six sites by 0.1. Most hardly moved, and a few by 1 eV or more. Those starts moved HSE06's vertical levels by 0.4 eV, and formation energies in both HSE06 and r²SCAN by 0.2, apart from two sites in Si₃N₄. Where we compared them, HSE06's gaps of such cells lay from about 1.5 eV under measured ones (SiO₂ and AlN) to about 1 over (Nb₂O₅), so whether a level near an edge is in a real film's gap isn't settled.", "check_against_measurements": "In HSE06, eleven vertical levels in amorphous oxides were 0.9 eV from measured absorption, photoemission and detrapping energies (root mean square), which misses our bar of 0.6, though an absorption also has the attraction that these leave out. The error in a change was 1.2 eV, against 2.1 for predicting none. HSE06's thermodynamic levels in two silicate glasses failed against redox potentials in melts: under 80% of pairs were in order, and changes were worse than predicting none. A melt compensates each charge and these cells don't, and the errors follow the defect's charge, by about 1 eV for each unit.", "definitions": "A level is the Fermi level at which two relaxed charges are equal in energy, whatever barrier lies between them. A vertical level keeps the atoms of its first charge, and has no attraction between electron and hole. Each method's edges are its own highest filled and lowest empty levels of the same cell with nothing added. They can be tail states, and they and the film's own traps can lie on the miscoordinated atoms that a fast quench leaves. U is the level at which a charge gains an electron less that at which it loses one. It is given only at sites where every carrier is on or beside the defect, so its mean needn't be the difference of the mean levels. A carrier counts as spread if under about half of it lies in a sphere of 15 atoms' volume. So small a cell can't hold a shallow, hydrogen-like state. A state with no unpaired electron is spin-restricted. Each method has its own state of each charge, which is the lowest that it found, except that one with a spread carrier has to be 0.7 eV lower to count, and one with a carrier trapped elsewhere 0.5 eV. Charges that weren't tried can be lower, as the film itself can trap further carriers. A bond is any contact within 0.45 Å of the covalent radii's sum that no third atom bridges at over 80°. Formation energies have the Fermi level at the method's own valence edge, and exchange atoms with F₂ molecules. They leave out what the glass itself gained, where undoing the defect shows a gain. An atom's spin or share is that in its Voronoi cell.", "charges_tried": ["0", "−1"], "site": "3 of 6", "place_angstrom": [4.29, 10.49, 8.6], "the_host_cells_atoms_by_number_of_bonds_in_r2scan": {"Al": {"4": 21, "5": 7, "6": 2}, "Mg": {"4": 1, "5": 12, "6": 2}, "O": {"2": 1, "3": 33, "4": 24, "5": 2}}, "structure_before_relaxing_made_from_the_r2scan_host": {"lattice_angstrom": [[10.257, -0.256, -0.118], [-0.259, 10.876, 0.151], [-0.118, 0.155, 10.275]], "positions_angstrom": {"Al1": [0.08, 9.85, 8.34], "Al2": [6.68, 8.64, 2.42], "Al3": [3.93, 1.21, 4.32], "Al4": [9.48, 2.02, 6.4], "Al5": [6.28, 7.71, 5.24], "Al6": [9.36, 8.42, 5.81], "Al7": [4.27, 3.64, 5.58], "Al8": [3.64, 8.59, 7.14], "Al9": [1.14, 7.04, 7.9], "Al10": [1.78, 1.08, 2.44], "Al11": [5.8, 4.53, 0.41], "Al12": [5.27, 0.43, 6.73], "Al13": [1.16, 3.9, 8.46], "Al14": [3.77, 10.62, 1.13], "Al15": [3.07, 3.81, 2.87], "Al16": [6.64, 5.72, 3.09], "Al17": [9.56, 0.28, 4.12], "Al18": [2.87, 5.58, 10.23], "Al19": [6.79, 10.56, 4.98], "Al20": [8.69, 4.76, 9.25], "Al21": [5.14, 2.03, 1.68], "Al22": [5.71, 8.4, 9.66], "Al23": [9.44, 7.4, 2.66], "Al24": [7.99, 2.78, 1.18], "Al25": [7.28, 2.84, 4.12], "Al26": [9.57, 4.56, 3.01], "Al27": [2.18, 1.19, 9.65], "Al28": [8.18, 6.97, 7.84], "Al29": [7.14, -0.04, 0.46], "Al30": [7.73, 10.25, 8.13], "Mg31": [1.93, 0.37, 6.34], "Mg32": [3.72, 7.47, 2.18], "Mg33": [9.62, 1.3, 9.29], "Mg34": [0.47, 7.15, 0.47], "Mg35": [3.81, 6.49, 5.07], "Mg36": [9.17, 4.87, 5.99], "Mg37": [2.66, 8.81, 10.04], "Mg38": [5.04, 6.29, 7.92], "Mg39": [1.63, 9.12, 3.28], "Mg40": [6.68, 3.42, 6.85], "Mg41": [9.62, 10.1, 1.17], "Mg42": [0.87, 3.24, 1.13], "Mg43": [4.36, 3.18, 8.61], "Mg44": [1.13, 6.76, 5.01], "Mg45": [1.37, 3.26, 5.03], "O46": [3.25, 1.27, 1.29], "O47": [4.48, 5.37, 9.58], "O48": [2.63, 7.43, 3.85], "O49": [1.04, 8.44, 9.01], "O50": [4.62, 4.54, 7.04], "O51": [3.19, 4.61, 4.5], "O52": [8.31, 3.09, 5.68], "O53": [8.67, 1.04, 7.57], "O54": [1.17, 0.63, 8.26], "O55": [7.57, 4.23, 0.18], "O56": [0.3, 1.49, 5.36], "O57": [2.46, 2.87, 9.02], "O58": [6.73, 2.59, 2.36], "O59": [9.47, 3.14, 2.0], "O60": [7.78, 7.21, 5.97], "O61": [6.44, 10.02, 9.43], "O62": [7.67, 7.18, 2.67], "O63": [0.44, 3.57, 6.93], "O64": [4.27, 2.52, 3.14], "O65": [5.5, 8.2, 1.16], "O66": [8.5, 9.8, 5.03], "O67": [2.54, 6.92, 0.66], "O68": [5.88, 3.38, 5.03], "O69": [8.71, 8.76, 7.62], "O70": [2.98, 9.26, 1.77], "O71": [1.73, 5.55, 8.79], "O72": [5.24, 2.89, 0.17], "O73": [3.17, 2.18, 5.63], "O74": [6.64, 7.19, 8.77], "O75": [5.64, 0.32, 1.32], "O76": [7.9, 4.92, 7.66], "O77": [9.32, 6.39, 9.23], "O78": [0.14, 8.65, 1.71], "O79": [5.43, 0.59, 4.91], "O80": [5.48, 1.95, 7.55], "O81": [5.45, 5.27, 1.91], "O82": [2.43, 11.02, 3.89], "O83": [-0.14, 8.08, 4.34], "O84": [3.36, -0.14, 9.6], "O85": [0.92, 1.26, 0.61], "O86": [2.45, 7.29, 6.71], "O87": [10.0, 3.5, 9.45], "O88": [0.29, 0.18, 2.87], "O89": [7.74, 9.83, 1.75], "O90": [5.58, 6.46, 4.23], "O91": [3.52, 10.31, 6.87], "O92": [0.55, 9.61, 6.58], "O93": [10.09, 6.56, 6.64], "O94": [2.58, 4.32, 1.26], "O95": [8.13, 1.36, 0.19], "O96": [7.96, 1.1, 4.1], "O97": [-0.27, 6.12, 2.09], "O98": [4.14, 8.21, 8.82], "O99": [6.49, 10.28, 6.78], "O100": [9.13, 10.2, 9.5], "O101": [7.89, 4.6, 3.61], "O102": [4.93, 7.65, 6.36], "O103": [0.27, 4.95, 4.59], "O104": [1.63, 2.76, 3.06], "O105": [6.18, 9.08, 4.08], "F106": [4.29, 10.49, 8.6]}}, "gap_in_hse06_ev": 5.14, "gap_in_r2scan_ev": 4.09, "levels": [{"charges": "0/−1", "above_valence_edge_in_hse06_ev": 1.11, "below_conduction_edge_in_hse06_ev": 4.03, "above_valence_edge_in_r2scan_ev": 0.27, "notes_on_hse06": ["Here the spin changes on the atoms beside the F, and hardly on the F itself."]}], "vertical_levels": [{"from_charge": "0", "to_charge": "−1", "above_valence_edge_in_hse06_ev": 4.29, "below_conduction_edge_in_hse06_ev": 0.85}], "states_in_hse06": [{"charge": "0", "unpaired_electrons": 1, "carriers": "on or beside the defect", "lowest_of_the_charges_tried_at_fermi_levels": "below 1.11 eV", "formation_energy_in_hse06_ev": -0.86, "formation_energy_in_r2scan_ev": -1.05, "bonds_of_the_added_F": "Al at 1.71, Mg at 1.98 Å", "atoms_with_most_spin": [{"atom": "O80", "spin": 0.58, "from_the_added_atom_angstrom": 2.4, "bonds": "Al at 1.84, Mg at 1.88, Mg at 1.95 Å"}, {"atom": "O50", "spin": 0.39, "from_the_added_atom_angstrom": 4.4, "bonds": "Al at 1.86, Mg at 1.93, Mg at 2.06, Mg at 2.17 Å"}], "unpaired_electrons_tried_in_either_method": [1], "starts": {"HSE06": 1, "r²SCAN": 21}, "largest_force_ev_per_angstrom": 0.008, "relaxed_positions_of_atoms_that_moved_over_0.15_angstrom": {"Al8": [3.46, 8.49, 7.13], "Al9": [0.98, 6.97, 8.03], "Al12": [5.17, 0.07, 6.72], "Al21": [5.34, 2.03, 1.77], "Al27": [2.04, 1.09, 9.75], "Mg36": [9.37, 4.84, 6.04], "Mg38": [5.0, 6.44, 7.94], "Mg40": [6.68, 4.08, 6.55], "Mg43": [4.31, 2.67, 8.9], "O46": [3.04, 1.18, 1.27], "O50": [4.83, 5.22, 6.46], "O57": [2.39, 2.76, 9.11], "O58": [6.88, 2.58, 2.38], "O68": [5.88, 3.43, 4.86], "O76": [8.0, 5.06, 7.64], "O77": [9.51, 6.37, 9.18], "O80": [5.04, 3.33, 7.3], "O85": [0.75, 1.23, 0.6], "O86": [2.32, 7.18, 6.81], "O90": [5.54, 6.65, 4.03], "O91": [3.34, 10.19, 6.82], "O102": [4.82, 7.8, 6.27], "F106": [4.92, 11.97, 8.24]}}, {"charge": "−1", "unpaired_electrons": 0, "lowest_of_the_charges_tried_at_fermi_levels": "above 1.11 eV", "formation_energy_in_hse06_ev": 0.26, "formation_energy_in_r2scan_ev": -0.79, "correction_included_in_hse06_ev": 0.03, "bonds_of_the_added_F": "Al at 1.80, Mg at 1.95 Å", "unpaired_electrons_tried_in_either_method": [0], "starts": {"HSE06": 1, "r²SCAN": 15}, "largest_force_ev_per_angstrom": 0.032, "relaxed_positions_of_atoms_that_moved_over_0.15_angstrom": {"Al8": [3.76, 8.71, 7.1], "Al12": [5.25, 0.63, 6.78], "Al16": [6.18, 5.1, 3.45], "Mg32": [3.86, 7.32, 2.26], "Mg35": [3.89, 6.4, 5.24], "Mg38": [4.97, 6.43, 7.93], "Mg39": [1.79, 9.02, 3.29], "Mg40": [6.6, 3.98, 6.62], "Mg43": [4.44, 2.69, 8.69], "O50": [4.69, 5.0, 6.65], "O61": [6.55, 9.93, 9.46], "O62": [7.84, 7.32, 2.86], "O65": [5.62, 8.04, 1.18], "O68": [5.86, 3.76, 4.67], "O70": [3.17, 9.12, 1.84], "O80": [5.26, 2.52, 6.89], "O81": [5.16, 4.96, 2.03], "O83": [0.02, 8.15, 4.37], "O84": [3.09, -0.28, 9.7], "O86": [2.59, 7.36, 6.78], "O90": [5.53, 6.54, 4.12], "O99": [6.47, 10.46, 6.82], "O102": [5.05, 7.81, 6.32], "F106": [4.85, 11.73, 8.71]}}]}